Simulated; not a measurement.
{"formula": "TaNbO4", "space_group": "C2/m", "property": "effective masses", "method": {"name": "r²SCAN without spin–orbit coupling or phonons, as the bare bands' conductivity masses, averaged over each edge's carriers at 300 K", "program": "Our DFT code and BoltzTraP2 26.3.1"}, "notes": ["A carrier's mass is the harmonic mean over directions.", "The distance to the next band is the least at one k-point, among the states within 0.1 eV of the edge.", "Coordinates of k are in the reciprocal axes of the conventional cell."], "caution": "Some of these results are doubtful; see the notes after them.", "values": {"electron_mass_mₑ": 1.3, "electron_masses_by_direction_mₑ": {"along b": 0.92, "along [10−1]": 1.1, "at 22° from the normal to the ab plane": 3.6}, "electron_density_of_states_mass_mₑ": 1.5, "effective_density_of_conduction_states_at_300_K_per_cm3": 4.6e+19, "conduction_bottom_at": "zone-boundary point k = (1, 0, 0)", "distance_to_the_next_conduction_band_eV": 0.52, "hole_mass_mₑ": 2.3, "hole_masses_by_direction_mₑ": {"along b": 1.2, "at 21° from the normal to the ab plane": 2.6, "along [10−1]": 7.7}, "hole_density_of_states_mass_mₑ": 4.0, "effective_density_of_valence_states_at_300_K_per_cm3": 2e+20, "valence_top_at": "near k = (0, 0.18, 0.5)", "distance_to_the_next_valence_band_eV": 0.93}, "structure": {"cell": {"a": 13.19, "b": 3.872, "c": 6.874, "beta": 112.17}, "sites": [["Ta", "4i", 0.1939, 0, 0.267], ["Nb", "4i", 0.088, 0, 0.6561], ["O", "4i", 0.0657, 0, 0.3334], ["O", "4i", 0.1378, 0, 0.9872], ["O", "4i", 0.2678, 0, 0.6558], ["O", "4i", 0.359, 0, 0.3294]], "relaxed_in": "r²SCAN", "starting_structure": "a calculated one from the Open Quantum Materials Database"}, "ground_state": {"method": "r²SCAN", "program": "our DFT code", "energy_above_hull_meV_per_atom": 58, "magnetic_order": "none"}, "notes_on_the_results": {"notes": ["The gap of these bands, 0.28 eV, is well under HSE06's with spin–orbit coupling, 0.84, so their edges may be other states than the real ones, or have other shapes.", "The remaining notes are on the crystal's structure and ground state.", "Only estimates put some other structures of this formula higher, so one may still be lower. They rest partly on stored DFT results in our DFT code's r²SCAN+rVV10 and VASP's r²SCAN, shifted by a fit to the scale of our DFT code's r²SCAN, and partly on a structure that a learned potential relaxed, and DFT didn't.", "In r²SCAN, a gap as narrow as this crystal's is often half the real one, or less."], "on_the_method": {"known_error": "These bands' gap is far from HSE06's, which our tests don't cover, and a light band's mass can then be off by a factor of two or more."}}, "run_times": {"this_property": ["Our DFT code, r²SCAN single point with band energies, 5 runs (12 atoms, 144 k-points): from 8 s (bands at 112 k-points) to 12 s (bands at 320 k-points) on 16 vCPUs (AMD EPYC), summing to 51 s.", "Our DFT code, r²SCAN single point with band energies (12 atoms, 144 k-points, bands at 1 k-point): 12 s on 4 vCPUs (AMD EPYC).", "BoltzTraP2, band interpolation and Boltzmann transport (12 atoms, 3 bands, 635 irreducible k-points): 9 s on 4 vCPUs (AMD EPYC).", "Together these used 15 vCPU-minutes."]}}